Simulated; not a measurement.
{"material": "amorphous Sc₀.₈Hf₀.₂O₁.₆ on GaN", "family": "amorphous insulators on GaN and silicon carbide", "design": {"channel": "GaN", "host": "Sc", "guest": "Hf", "share": 0.2, "nitrogen": 0}, "what": "one cell of amorphous Sc₀.₈Hf₀.₂O₁.₆", "formula": "Hf8Sc32O64", "method": "Quenched from the melt with the learned potential PET-MAD, which also gave the vibrations, and relaxed with its cell in r²SCAN (our DFT code). The gap with vibrations is from one snapshot, so its difference from the gap at rest is noisy. A gap is at Γ. It passes over one filled level for every 20 anions, and up to as many empty ones that are spread over fewer than ten atoms. Our DFT code is version 0.2.0, and VASP is version 6.6.1, in our patched build r10. PET-MAD gives forces in two ways, as the gradient of its energy and by a quicker direct prediction, which needn't agree with it. This cell was quenched with the gradient, and the glasses in the method's own check against measurements with the direct forces. The optical permittivity is from r²SCAN in VASP.", "check_against_measurements": {"summary": "Barriers for holes were compared with 18 photoemission values from three groups, mostly of simple oxides on GaN. A change of insulator within one group's values was 0.63 eV off, against 1.03 eV for predicting no change, but among the metal oxides alone it was hardly better than predicting no change. Barriers for electrons failed the same check (1.6 eV off, no better than no change), and oxynitrides, the interface's own dipole and the other properties are unchecked.", "properties": {"barrier for holes": {"bar": "missed, with an error in a change of 0.63 eV, where 0.5 was allowed and predicting no change gives 1.03", "least_change_taken_as_resolved": "0.65 eV"}}, "failed": {"barrier for electrons": "an error in a change of 1.63 eV, against a bar of 0.50 and 1.60 for predicting no change"}}, "known_limit": "Against 12 measured cases on GaN and SiC, ten of this method's conduction edges were within about 0.8 eV, as often high as low. MgO's was about 3 eV too low, and that of an oxide of Al and Ti 1.5 eV too high. So a change in the barrier for electrons between insulators was no better than predicting none.", "caveats": ["By our own rule, a cell is partly crystallised if its cations' strongest Bragg peak is over half a perfect crystal's. Glassy ones have 0.15 to 0.4 of it, and some lie between.", "The hybrid's gaps of these glasses can miss those of real films by about 2 eV either way. Silica's is 9.9 eV against a measured 8.9 (Afanas'ev and Stesmans, 2000), and MgO's barriers on GaN are 2.3 eV for holes and 0.1 for electrons, against a measured 1.2 and 2.8 (Supardan and colleagues, 2019)."], "quench_ps": 14.1, "partly_crystallised": false, "density_g_cm3": 4.971, "optical_permittivity_zz": 4.221, "gap_ev": {"r2scan": 4.371, "hse06": 5.584, "dielectric_dependent_pbe0": 6.215, "dielectric_dependent_pbe0_with_vibrations": 5.994}, "cations": {"Hf": {"anions_around": 6.25, "median_bond_angstrom": 2.091}, "Sc": {"anions_around": 5.969, "median_bond_angstrom": 2.105}}, "largest_force_left_ev_angstrom": 0.044, "structure_from_learned_potential": {"lattice_angstrom": [[10.907, 0.0, 0.0], [0.0, 10.907, 0.0], [0.0, 0.0, 10.907]], "sites_fractional": [["O", 0.6085, 0.5442, 0.112], ["Sc", 0.588, 0.2359, 0.2558], ["Sc", 0.001, 0.2402, 0.7772], ["Sc", 0.7431, 0.8786, 0.981], ["O", 0.4342, 0.1725, 0.9571], ["O", 0.7127, 0.8102, 0.6237], ["O", 0.2595, 0.1454, 0.7718], ["Sc", 0.6175, 0.8769, 0.2706], ["Hf", 0.7414, 0.1405, 0.8119], ["Sc", 0.3775, 0.0508, 0.2876], ["O", 0.8928, 0.4129, 0.4514], ["O", 0.1366, 0.3794, 0.3377], ["Sc", 0.1389, 0.9811, 0.1533], ["Sc", 0.373, 0.8088, 0.511], ["O", 0.078, 0.3479, 0.6519], ["O", 0.8316, 0.9648, 0.8355], ["O", 0.449, 0.1872, 0.383], ["O", 0.4644, 0.9301, 0.3913], ["Sc", 0.0128, 0.9249, 0.875], ["O", 0.3005, 0.4213, 0.7672], ["Sc", 0.4859, 0.0007, 0.0278], ["Hf", 0.8481, 0.9217, 0.6386], ["O", 0.7106, 0.9898, 0.3862], ["O", 0.6163, 0.0171, 0.8794], ["O", 0.5037, 0.7077, 0.6014], ["Sc", 0.0899, 0.7829, 0.4222], ["O", 0.8755, 0.1948, 0.9214], ["Sc", 0.508, 0.3476, 0.5065], ["O", 0.5517, 0.0658, 0.1935], ["Sc", 0.5456, 0.6645, 0.9853], ["O", 0.9825, 0.1011, 0.2138], ["O", 0.1858, 0.1582, 0.5274], ["Sc", 0.2386, 0.6733, 0.1858], ["O", 0.3195, 0.9947, 0.1139], ["O", 0.7974, 0.5034, 0.9105], ["O", 0.268, 0.739, 0.3701], ["O", 0.0956, 0.2997, 0.9238], ["Sc", 0.7747, 0.4567, 0.0837], ["O", 0.6646, 0.302, 0.0961], ["O", 0.1681, 0.5198, 0.0929], ["O", 0.0902, 0.0557, 0.9871], ["Sc", 0.2623, 0.2959, 0.6405], ["Sc", 0.687, 0.4355, 0.7731], ["O", 0.9603, 0.7949, 0.7226], ["Sc", 0.2455, 0.1811, 0.9663], ["O", 0.5867, 0.8443, 0.0791], ["Hf", 0.9541, 0.7434, 0.1516], ["O", 0.3834, 0.6975, 0.0774], ["O", 0.1385, 0.7996, 0.0766], ["Hf", 0.2658, 0.3881, 0.1798], ["O", 0.394, 0.9431, 0.8781], ["O", 0.4507, 0.3433, 0.1843], ["Sc", 0.4453, 0.095, 0.7761], ["O", 0.1828, 0.2199, 0.1593], ["O", 0.0638, 0.6214, 0.5308], ["O", 0.0235, 0.5667, 0.7788], ["O", 0.4723, 0.2051, 0.6269], ["O", 0.5314, 0.4942, 0.8853], ["O", 0.9125, 0.7803, 0.9732], ["Sc", 0.2349, 0.5433, 0.4482], ["O", 0.1924, 0.8587, 0.565], ["O", 0.5932, 0.4778, 0.4012], ["O", 0.0654, 0.6428, 0.284], ["O", 0.025, 0.8721, 0.269], ["O", 0.4496, 0.7185, 0.8342], ["Sc", 0.4118, 0.565, 0.7287], ["Sc", 0.9885, 0.2191, 0.0664], ["Sc", 0.9582, 0.4863, 0.6136], ["Sc", 0.6451, 0.6212, 0.529], ["O", 0.6871, 0.7435, 0.8742], ["O", 0.1709, 0.8694, 0.8018], ["Hf", 0.5096, 0.3428, 0.994], ["Sc", 0.5214, 0.5687, 0.2678], ["O", 0.6185, 0.2729, 0.8434], ["Hf", 0.106, 0.1887, 0.3629], ["O", 0.8568, 0.593, 0.1856], ["Sc", 0.5611, 0.8291, 0.7383], ["O", 0.0084, 0.0582, 0.7165], ["O", 0.2854, 0.6403, 0.6035], ["O", 0.2345, 0.6425, 0.8476], ["Hf", 0.1358, 0.706, 0.7031], ["Sc", 0.8199, 0.2513, 0.5172], ["O", 0.83, 0.3037, 0.7004], ["Sc", 0.9699, 0.4765, 0.2931], ["O", 0.7901, 0.5659, 0.6626], ["O", 0.9379, 0.8912, 0.4807], ["O", 0.8093, 0.8745, 0.1822], ["O", 0.5628, 0.4741, 0.6387], ["O", 0.3327, 0.5329, 0.284], ["O", 0.4672, 0.9589, 0.6362], ["Sc", 0.2974, 0.7972, 0.9322], ["O", 0.3339, 0.4057, 0.5113], ["O", 0.3149, 0.3645, 0.9984], ["O", 0.6619, 0.2382, 0.4365], ["Sc", 0.1752, 0.02, 0.6546], ["Sc", 0.5601, 0.0712, 0.5043], ["Hf", 0.8846, 0.9872, 0.329], ["O", 0.5992, 0.7137, 0.3518], ["O", 0.1976, 0.0348, 0.325], ["O", 0.738, 0.0826, 0.6309], ["Sc", 0.857, 0.6572, 0.8203], ["O", 0.92, 0.3588, 0.1615], ["O", 0.9403, 0.1415, 0.4359], ["Sc", 0.1819, 0.4725, 0.9012]]}, "structure_after_r2scan": {"lattice_angstrom": [[11.061, 0.041, -0.017], [0.041, 10.87, 0.138], [-0.017, 0.138, 10.811]], "sites_fractional": [["O", 0.6117, 0.55, 0.1199], ["Sc", 0.5889, 0.2312, 0.2567], ["Sc", 0.9974, 0.2372, 0.778], ["Sc", 0.7417, 0.8782, 0.9795], ["O", 0.4346, 0.1708, 0.9498], ["O", 0.7099, 0.8173, 0.6256], ["O", 0.2624, 0.1442, 0.7684], ["Sc", 0.6185, 0.8813, 0.2694], ["Hf", 0.7405, 0.142, 0.8092], ["Sc", 0.3772, 0.0525, 0.2868], ["O", 0.8933, 0.4166, 0.4505], ["O", 0.1386, 0.3776, 0.3403], ["Sc", 0.1394, 0.9812, 0.1527], ["Sc", 0.3707, 0.8091, 0.5112], ["O", 0.074, 0.3492, 0.6518], ["O", 0.8319, 0.9661, 0.834], ["O", 0.4519, 0.1817, 0.3876], ["O", 0.465, 0.9267, 0.3882], ["Sc", 0.0131, 0.9256, 0.8744], ["O", 0.2974, 0.421, 0.7674], ["Sc", 0.486, 0.9988, 0.0261], ["Hf", 0.847, 0.9229, 0.6377], ["O", 0.7112, 0.9979, 0.3808], ["O", 0.6174, 0.0177, 0.8797], ["O", 0.5028, 0.7068, 0.6012], ["Sc", 0.0907, 0.7845, 0.4212], ["O", 0.8745, 0.1925, 0.9212], ["Sc", 0.5089, 0.3467, 0.5092], ["O", 0.5475, 0.0632, 0.1917], ["Sc", 0.5457, 0.6648, 0.987], ["O", 0.9846, 0.0991, 0.21], ["O", 0.1853, 0.16, 0.5256], ["Sc", 0.2373, 0.6709, 0.1853], ["O", 0.3161, 0.0098, 0.1062], ["O", 0.7956, 0.5046, 0.9136], ["O", 0.2675, 0.7378, 0.3691], ["O", 0.0956, 0.298, 0.9214], ["Sc", 0.7724, 0.4578, 0.0893], ["O", 0.6633, 0.3041, 0.1], ["O", 0.1693, 0.5176, 0.0941], ["O", 0.0902, 0.0565, 0.9843], ["Sc", 0.2499, 0.2994, 0.6415], ["Sc", 0.6882, 0.4362, 0.7761], ["O", 0.9606, 0.796, 0.7236], ["Sc", 0.2482, 0.1771, 0.9695], ["O", 0.5872, 0.8434, 0.0801], ["Hf", 0.9546, 0.7446, 0.1516], ["O", 0.385, 0.6994, 0.0815], ["O", 0.14, 0.8014, 0.0755], ["Hf", 0.268, 0.3853, 0.1826], ["O", 0.3993, 0.9362, 0.8766], ["O", 0.4489, 0.3343, 0.1842], ["Sc", 0.4438, 0.0921, 0.7723], ["O", 0.18, 0.2206, 0.1622], ["O", 0.0651, 0.6223, 0.5321], ["O", 0.0216, 0.5659, 0.78], ["O", 0.4993, 0.1988, 0.6307], ["O", 0.5308, 0.4929, 0.8898], ["O", 0.9121, 0.7798, 0.9721], ["Sc", 0.2354, 0.5444, 0.4495], ["O", 0.1909, 0.8591, 0.5632], ["O", 0.5863, 0.4837, 0.4051], ["O", 0.0683, 0.6422, 0.2841], ["O", 0.024, 0.8726, 0.267], ["O", 0.4467, 0.7133, 0.8338], ["Sc", 0.4125, 0.5612, 0.7284], ["Sc", 0.9885, 0.2215, 0.0639], ["Sc", 0.9546, 0.4889, 0.6131], ["Sc", 0.6426, 0.6206, 0.5284], ["O", 0.6849, 0.7435, 0.875], ["O", 0.1703, 0.87, 0.801], ["Hf", 0.5081, 0.3375, 0.9941], ["Sc", 0.5184, 0.5792, 0.2698], ["O", 0.625, 0.2752, 0.8515], ["Hf", 0.1052, 0.1866, 0.3601], ["O", 0.8609, 0.5935, 0.1855], ["Sc", 0.5574, 0.8264, 0.738], ["O", 0.0105, 0.0584, 0.715], ["O", 0.2849, 0.6407, 0.6049], ["O", 0.231, 0.6416, 0.8504], ["Hf", 0.1341, 0.7053, 0.7036], ["Sc", 0.8195, 0.2522, 0.5139], ["O", 0.8292, 0.3053, 0.6994], ["Sc", 0.9742, 0.4753, 0.2913], ["O", 0.789, 0.5695, 0.6624], ["O", 0.9361, 0.8899, 0.4793], ["O", 0.8097, 0.8751, 0.1809], ["O", 0.5631, 0.4725, 0.6421], ["O", 0.3331, 0.5305, 0.285], ["O", 0.462, 0.9569, 0.6334], ["Sc", 0.2972, 0.7941, 0.93], ["O", 0.3354, 0.4045, 0.5153], ["O", 0.3137, 0.3602, 0.9999], ["O", 0.6635, 0.2451, 0.432], ["Sc", 0.1757, 0.019, 0.6546], ["Sc", 0.5647, 0.0682, 0.5051], ["Hf", 0.8841, 0.9882, 0.326], ["O", 0.6033, 0.7171, 0.3547], ["O", 0.1991, 0.0315, 0.3261], ["O", 0.7435, 0.0863, 0.6266], ["Sc", 0.8564, 0.6575, 0.8209], ["O", 0.9203, 0.3581, 0.1623], ["O", 0.9396, 0.1429, 0.4314], ["Sc", 0.1804, 0.4702, 0.9031]]}, "run_times": ["r²SCAN and HSE06 on the channel's crystal in our DFT code (4 atoms): 11 s on 16 vCPUs (Intel Xeon).", "melt and quench of the insulator on the channel with PET-MAD, 10 runs (281 atoms): 545 to 2,305 s each on 16 vCPUs (AMD EPYC, Intel Xeon).", "r²SCAN relaxation of the stack in our DFT code, 10 runs (371 atoms): 350 to 603 s each on 16 vCPUs (AMD EPYC, Intel Xeon).", "melt, quench and vibrations of the glass with PET-MAD, on its energy's gradient, 6 runs (104 atoms): 3,239 to 3,490 s each on 4 vCPUs (AMD EPYC).", "r²SCAN relaxation of the glass in our DFT code, 6 runs (104 atoms): 71 to 275 s each on 16 vCPUs (AMD EPYC, Intel Xeon).", "levels of the glass in our DFT code, once with HSE06 and twice with dielectric-dependent PBE0, 6 runs (104 atoms): 280 to 722 s each on 16 vCPUs (AMD EPYC, Intel Xeon)."]}